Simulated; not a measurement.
{"formula": "B6As", "space_group": "R-3m", "property": "doping limits", "method": {"name": "r²SCAN supercells of the charged native defects, at one k-point, corrected for their size, and set against HSE06's band edges", "program": "VASP 6.6.1, with our DFT code for the band edges and the permittivity, and pydefect 0.10.1 for the correction", "known_error": "Where two crystals' limits differed by 0.75 eV or more, the one with the lower value had reached the higher measured carrier density in 26 of 26 p-type pairs, mostly against three oxides, and 36 of 47 n-type ones, and in wide gaps the limits can be too hopeful by 0.7 eV or more."}, "notes": ["The limits are from vacancies of B and As; interstitial B and As; the antisites B on As and As on B. Net charges are in brackets, with any spin. The elements' usual charges are no guide here, so each is taken with its electrons paired at growing charges of both signs, up to one that is too great for it, and beyond 4 only as far as its ions' full charges lead. Unpaired electrons are tried where one of those states has a level for them. A listed state needn't be the defect's stable one anywhere in the gap, and at a high charge may include carriers that the host traps beside it. A defect that rebuilds its bonds in a way that wasn't calculated may cost less, which would make a limit too hopeful. The supercell has 112 atoms, and its images lie 10.6 Å apart. There, at one mean-value k-point, away from Γ, VASP relaxed 108 defect structures with PBEsol, and then, with r²SCAN, each defect's best at each charge that it held. A relaxation stops, often at its first step in the second functional, once it is predicted to gain under 4 meV more in the first or 8 meV in the second, and that gain is counted. One that runs out of steps may have up to 50 meV left. The size correction (after Kumagai and Oba) uses a static permittivity of 7.5 to 8.2 by axis.", "A limit is the Fermi level at which the first of these native defects costs nothing, and says nothing of whether a dopant dissolves or is shallow.", "The remaining notes are on the crystal's structure and ground state.", "The gap in r²SCAN is typically 20 to 30% too narrow, by our tests."], "structure": {"cell": {"a": 6.132, "c": 11.896}, "sites": [["B", "18h", 0.1033, 0.8967, 0.3816], ["B", "18h", 0.1503, 0.8497, 0.5279], ["As", "6c", 0, 0, 0.1004]], "relaxed_in": "r²SCAN", "starting_structure": "a calculated one from the Materials Project"}, "values": {"host_band_gap_eV": 3.4, "p_type_limit_above_valence_band_eV": -0.89, "n_type_limit_below_conduction_band_eV": 0.14, "growth_for_these_limits": "the best for each doping"}, "ground_state": {"method": "r²SCAN", "program": "our DFT code", "energy_above_hull_meV_per_atom": 0, "magnetic_order": "none"}, "notes_on_the_results": {"notes": ["Aligned by the mean electrostatic potential, HSE06's valence-band top lies 0.34 eV below r²SCAN's, and its conduction-band bottom 0.18 eV above r²SCAN's, whose gap is 2.88 eV with the supercell's settings. The chemical potentials are bounded by the crystal's competing phases, calculated in our DFT code with r²SCAN at 0 K. Any lower form of its own formula is ignored.", "p-type limit: −0.89 eV, counted from the valence-band top into the gap, and so inside the band. Only with the Fermi level there would interstitial B (3+) and As on B (2+) cost nothing. This is in the growth that favours p-type doping most, with chemical potentials, counted from the elements at 0 K, of −0.01 eV for B and −1.42 eV for As.", "In that growth, with the Fermi level at the valence-band top, the formation energies, in the order in which the donors would pin it, are 2.67 eV for interstitial B (3+), 1.78 eV for As on B (2+), 3.86 eV for the B vacancy (3+), 2.89 eV for interstitial B (2+, spin 1/2), 3.06 eV for B on As (2+), 3.44 eV for the B vacancy (2+, spin 1/2), 7.30 eV for interstitial As (4+, spin 1/2), 6.04 eV for interstitial As (3+), 2.45 eV for B on As (+, spin 1/2), 2.93 eV for the As vacancy (+), 6.12 eV for interstitial As (2+, spin 1/2), 3.66 eV for the B vacancy (+), 3.71 eV for interstitial B (+), 3.85 eV for As on B (+, spin 1/2) and 6.88 eV for interstitial As (+). Where a defect costs more at a greater charge, by these energies it never takes that charge with the Fermi level in the gap. Interstitial B (3+) has 3 B at 1.70 to 1.78 Å.", "n-type limit: 0.14 eV, counted from the conduction-band bottom into the gap. With the Fermi level there, B on As (2−) costs nothing. The mean of this limit and that from DD-RSH-CAM's edge is too near zero to tell whether n-type doping is hindered. This is in the growth that favours n-type doping most, with chemical potentials, counted from the elements at 0 K, of −0.24 eV for B and 0.00 eV for As, in equilibrium with elemental As.", "In that growth, with the Fermi level at the conduction-band bottom, the formation energies, in the order in which the acceptors would pin it, are −0.28 eV for B on As (2−), 2.56 eV for the B vacancy (3−), 2.42 eV for the B vacancy (2−, spin 1/2), 1.41 eV for B on As (−, spin 1/2), 8.05 eV for As on B (4−), 4.42 eV for As on B (2−), 6.78 eV for As on B (3−, spin 1/2), 4.79 eV for the As vacancy (2−, spin 1/2), 7.78 eV for the As vacancy (3−), 3.08 eV for the B vacancy (−), 4.25 eV for As on B (−, spin 1/2), 5.13 eV for the As vacancy (−, spin 1), 5.78 eV for interstitial B (−) and 6.12 eV for interstitial As (−). Where a defect costs more at a greater charge, by these energies it never takes that charge with the Fermi level in the gap. B on As (2−) has 3 B at 1.79 Å and 1 As at 2.18 Å, where As had 3 B at 2.00 Å and 1 As at 2.39 Å.", "HSE06 often falls short in a gap this wide. DD-RSH-CAM, a hybrid whose exact exchange follows the crystal's screening in r²SCAN, puts the band edges 3.5 eV apart, by our DFT code and without spin–orbit coupling. With its edges in place of HSE06's, the same defects would give a p-type limit of −0.94 eV and an n-type limit of 0.33 eV. In our tests on four oxides and nitrides, published n-type limits lay within about 0.2 eV of DD-RSH-CAM's, and three p-type ones between the two hybrids'.", "The As vacancy (3+), the As vacancy (2+), B on As (4+), B on As (3+), As on B (4+) and As on B (3+) are left out, since each doesn't hold that charge here, and takes electrons from the valence band or from distant atoms. Interstitial B (3−), interstitial B (2−), interstitial As (3−), interstitial As (2−), B on As (4−), B on As (3−), As on B (6−) and As on B (5−) are left out, since each doesn't hold that charge here, and gives electrons to the conduction band or to distant atoms. Whether a defect holds a charge was tested only in PBEsol or r²SCAN, so a state that is left out might be held with the Fermi level between r²SCAN's band edge and HSE06's. Both limits lie beyond r²SCAN's own band edges, so such a state could pin the Fermi level sooner. A hole or an electron in a wide orbital that is made of a band's own states is taken to move with that band's edge from r²SCAN to HSE06. The formation energies above include that change, which is 0.34 eV for interstitial As (4+, spin 1/2), 0.68 eV for B on As (2+), 0.34 eV for B on As (+, spin 1/2), 0.36 eV for As on B (4−) and 0.18 eV for As on B (3−, spin 1/2). Far inside a band, a charge state that wasn't calculated can form first. So may one that the defect doesn't hold at the band's edge. Such a limit can therefore be too hopeful, by up to about 1 eV."]}, "run_times": {"this_property": ["Our DFT code, r²SCAN single point (14 atoms, 80 k-points): 4 s on 4 vCPUs (AMD EPYC 9R14).", "Our DFT code, HSE06 single point with band energies (14 atoms, 80 k-points, bands at 5 k-points): 41 s on 16 vCPUs (AMD EPYC).", "Our DFT code, r²SCAN single point with band energies (14 atoms, 175 k-points, bands at 4 k-points): 8 s on 4 vCPUs (AMD EPYC).", "Our DFT code, r²SCAN DFPT Γ-point phonons, permittivity and Born charges with their ground state (14 atoms, 5×5×5 k-mesh, further k-points of its own for the field's response): 18 s on 16 vCPUs (AMD EPYC).", "pydefect, finite-size charge corrections, 139 runs: 2 to 4 s each on 4 vCPUs, summing to 5.1 min.", "Our DFT code, r²SCAN DFPT permittivity and Born charges with their ground state (14 atoms, 5×5×5 k-mesh, further k-points of its own for the field's response): 33 s on 4 vCPUs (Intel Xeon).", "Our DFT code, RPA@r²SCAN dielectric matrix at one q-point with its ground state (14 atoms, 4 k-points, 1,159 empty bands, 150 eV screening cutoff): 11 s on 16 vCPUs (AMD EPYC).", "Our DFT code, DD-RSH-CAM single point (14 atoms, 80 k-points): 24 s on 16 vCPUs (AMD EPYC).", "Our DFT code, DD-RSH-CAM's screened stand-in single point with band energies (14 atoms, 80 k-points, bands at 5 k-points): 50 s on 16 vCPUs (AMD EPYC).", "Its runs, timed or not, include those on the perfect crystal, and any on an element, but not those behind its hull of competing phases."]}}